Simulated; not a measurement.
{"formula": "La2Au3Zn6", "space_group": "P-62m", "property": "optical response and colour of a metal", "method": {"name": "r²SCAN", "program": "dft", "known_error": "In our tests on 21 metals, its reflectance near 633 nm missed the measured one by 4 percentage points in the median, but by 19 to 28 in copper, TiN and AuAl₂, and in an earlier test by 38 in VN."}, "notes": ["The spectrum is that of independent particles, without local fields or spin–orbit coupling. The free electrons' damping isn't calculated, but taken as 0.1 eV. The transitions between bands are smeared by 0.1 eV, and their lifetimes, which would smooth peaks and dips, are left out.", "A reflectance is a flat surface's at normal incidence, and the colour is that of its mirror reflection in daylight. They and ε are means over polarisations. The film is free-standing and has that mean ε, and the sunlight is AM1.5G. The sphere is far smaller than the wavelength, and a value for a range is a mean over photon energy. The dip is the lowest clear local minimum from 390 to 750 nm, and its place is only rough.", "r²SCAN puts the filled d bands of Au too high, so any transitions from them begin too low, in a true metal by some tenths of an eV. r²SCAN misplaces the f levels of La, so the transitions from or to them are unreliable.", "The lowest plasmon is taken as the first energy at which ε₁ rises through zero with an ε₂ under 2, or under 5 if that zero is sharp. The strongest peak of energy loss can lie far higher. Over 8 eV ε₁ often grazes zero, so the plasmon can be many eV wide, and another zero could have counted. Its energy hasn't been tested against measurement."], "values": {"unscreened_plasma_energy_of_free_electrons_eV": 3.67, "least_unscreened_plasma_energy_over_polarisations_eV": 3.11, "polarisation_of_plasmon_and_onset": "along c", "lowest_plasmon_eV": 11.72, "interband_onset_eV": null, "reflectance_percent": {"450 nm": 58, "550 nm": 63, "633 nm": 67, "650 nm": 66}, "permittivity_at_633_nm": {"ε1": -12, "ε2": 19}, "dip_in_reflectance": {"wavelength_nm": 500, "reflectance_percent": 58}, "interband_ε2": {"0.5 eV": 115, "0.75 eV": 77, "1 eV": 58, "1.25 eV": 38, "1.5 eV": 28, "2 eV": 17, "3 eV": 11, "5 eV": 5.6}, "plasmonic_quality_−ε1/ε2_at_633_nm": 0.62, "colour_CIELAB": {"L*": 83, "a*": 3, "b*": 4, "C*": 4}, "sunlight_absorbed_by_an_opaque_piece_percent": 32, "daylight_through_a_10_nm_film_percent": 26, "width_of_hyperbolic_range_eV": 0.0, "absorption_of_a_small_sphere_in_water_um2_per_um3": {"400 to 700 nm": 17, "700 to 1350 nm": 3.8}, "mean_interband_ε2_from_800_to_2500_nm": 58}, "structure": {"cell": {"a": 7.693, "c": 4.305}, "sites": [["La", "2c", "1/3", "2/3", 0], ["Au", "3g", 0.3925, 0, 0.5], ["Zn", "3f", 0.1886, 0, 0], ["Zn", "3g", 0.7365, 0, 0.5]], "relaxed_in": "r²SCAN", "starting_structure": "a calculated one from the Alexandria database"}, "ground_state": {"method": "r²SCAN", "program": "dft", "energy_above_hull_meV_per_atom": 51, "magnetic_order": "none"}, "notes_on_the_results": {"notes": ["The free electrons' plasma energy is 3.67 eV (3.1 across c and 4.6 along c). The plasmon is given for light polarised along c, where the crystal conducts best. That polarisation's ε₁ first rises through zero at 4.84 eV, but with an ε₂ of 4.3 that is too damped to count as a plasmon. With such a loss a zero counts only if its width is under a fifth of its energy, and this one's width is 3.31 eV. The lowest zero that is sharp, or has little loss, is the plasmon at 11.72 eV.", "For light polarised along c, the ε₂ of the transitions between bands is already over 1 at 0.3 eV, the lowest energy that is looked at, so no onset is given. A clear window, in which it stays under 1 just above the plasmon, is looked for only where the plasmon lies under 5 eV.", "At 633 nm, by axis, ε is −15 + 19i across c and −5.0 + 18i along c. Depending on the polarisation, it reflects 71% across c and 58% along c, a contrast of 13 points.", "The absorption of a small sphere of it in water has no strong, clear peak between 0.5 and 5 eV, but rises to 81 μm² per μm³ by 5 eV. The sphere's plasmon needs ε₁ near −3.5 and a small ε₂.", "From 4.84 eV to 5.02 eV, ε₁ is negative for one polarisation and positive for another, and that is the widest of several such stretches. But to count as hyperbolic it has to be larger in size than ε₂ in both, and no such range is 0.05 eV wide. Within that stretch it comes nearest at 4.92 eV, where ε is −1.7 + 6.0i across c and 0.10 + 4.6i along c."]}, "run_times": {"this_property": ["r²SCAN single point with independent-particle optics (11 atoms, 360 k-points, 166 bands, k·p interpolation between the k-points): 2.3 min on 4 vCPUs (AMD EPYC)."]}}